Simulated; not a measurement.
{"step": "Ti(CH3NCH2)(N(CH3)2)* → Ti(N(CH3)2)* + CH3NCH2*", "face": "TiSi(210)", "about": "Part of a network of reactions for the thermal atomic layer deposition of TiSi on itself. The slab was cut from the crystal at rev-vdW-DF2's lattice (a = 6.520, b = 3.632, c = 4.994 Å), and is 8.2 Å thick, with its lowest 56% of atoms held and Si outermost. In rev-vdW-DF2 it had the lowest surface energy of 38 endings of 9 low-index faces that aren't polar, each in its smallest cell, at chemical potentials midway between those of the film's equilibria with its two neighbouring solids. In rev-vdW-DF2's tests of this slab with Cl, CO and an adatom, a finer k-mesh than the energies' moved an energy of adsorption by up to 0.005 eV (0.3%), a wider cell (where the site was the same) by 0.006 eV (0.4%), and more held layers by 0.03 eV (1.6%), where the percentages are of those energies' mean size.", "method": "Plane-wave PAW DFT in our DFT code. rev-vdW-DF2 made the structures and vibrations, from starts that learned potentials proposed, and r²SCAN+rVV10, optB88-vdW and RPBE are single points on those structures. optB88-vdW is close kin to rev-vdW-DF2, so their agreement shows little, and RPBE has no dispersion, so it binds large fragments too weakly. A star marks what is adsorbed. Each fragment is alone in its cell on a clean face, where a film that grows is crowded and rough. Energies are electronic, with no zero-point energy unless they say so. The slab is Ti32Si32, with its lowest 36 atoms held, in a cell of 0.97 nm² by 25 Å, with a dipole correction. Its k-mesh is 2×2 shifted for structures and 3×3 shifted for energies, which are extrapolated from a Gaussian smearing of 0.2 eV. Each energy had a search for lower electronic states. rev-vdW-DF2's also tested for a magnet, and the other methods have spin only where it found one. Wavenumbers are with the slab held still, so by the reduced mass the stretch of a bond to one of its atoms is too low, by up to about half where that atom is much the lighter. Reactants and products are each at their lowest found, and apart, from runs that aren't among those timed here. Atoms count as bonded within 1.22 times the sum of their covalent radii plus 0.1 Å, and hollows of different stacking aren't told apart.", "search": "The learned potential PET-MAD began 18 scans and 40 guesses with the bonds half made, and refined the lowest, which it also tried at 24 other places. Another learned potential climbed from 32 copies of the lowest tops. DFT tried 3 of the lowest paths, and a lower one may exist. Moves between sites and conformers are taken to be faster than the step. One calculator jumped between all these structures, which is the likely cause of any warning on its trajectory's energy.", "known_errors": ["Against 15 barriers of small molecules on Ru, Rh, Ir and NiAl, derived from measurements (three are those of functionals that match molecular beams, one of them RPBE), the mean absolute error was 0.41 eV (46% of the mean size) in rev-vdW-DF2, 0.50 (55%) in r²SCAN+rVV10, 0.35 (39%) in optB88-vdW and 0.16 (18%) in RPBE. On average rev-vdW-DF2 put the 7 from the gas 0.56 eV (77%) too low, the 5 splittings on the surface 0.29 eV (31%) too low and the 3 recombinations 0.28 eV (22%) too high. In rev-vdW-DF2, 29 differences between them of over 0.2 eV (0.87 on average) were 58% off, and 86% had the right sign. So rev-vdW-DF2 missed our pass mark (0.2 eV and 25%, with differences under 50% off and 85% right in sign). RPBE met it. Trends between faces are barely tested. No measured case had a halogen, a precursor or a large ligand, or was on Mo or a silicide.", "In all 26 whole reactions that were checked against tabulated enthalpies (of metal halides, carbonyls and RuO₄), all four methods put the way from the gaseous precursor to the film too far uphill, by a mean 1.6 to 1.9 eV a molecule (47% to 57% of the mean size). Their spread doesn't show this error, and how it's shared among the steps is unknown.", "A random 162 steps were searched again on PET-MAD alone, about three times as hard and from another seed. In rev-vdW-DF2 its top was over 0.1 eV lower (about 14% of a typical barrier) in 24, and that much higher in 11. Only 10 of the lower ones were converged saddles that lead to the products, and those were at most 0.5 eV lower.", "As a test of the program alone, VASP made r²SCAN+rVV10 single points on the same structures for 1099 steps of smaller fragments without spin. Its barriers differed from our DFT code's by a mean 0.004 eV (0.6% of their mean size), and by at most 0.03."], "outcome": "The top is a saddle that was converged on DFT's forces, with a negative curvature along its mode. DFT relaxations from its two sides gave the structures before and after it. Those could stop at 0.05 eV/Å, so either may be a shelf and no true minimum.", "top_above_the_reactants_eV": {"rev-vdW-DF2": 1.34, "r²SCAN+rVV10": 1.42, "optB88-vdW": 1.32, "RPBE": 1.26, "range": "0.16 eV, 12% of their mean size (0.10 eV without RPBE)"}, "reaction_energy_eV": {"rev-vdW-DF2": 1.0, "r²SCAN+rVV10": 1.05, "optB88-vdW": 1.09, "RPBE": 1.13, "range": "0.13 eV, 12% of their mean size (0.09 eV without RPBE)", "signs": "agree"}, "rates": {"about": "By transition-state theory, at kT/h over the highest in free energy of the top and the two sides, with no tunnelling, diffusion or count of equivalent paths. Where two fragments meet, a constant is per site, and is to be multiplied by both coverages. The adsorbate's atoms vibrate harmonically on a rigid slab, with imaginary modes and those under 50 cm⁻¹ raised to that, which understates the entropy of what is loosely bound.", "°C": [200, 300, 400], "forward": {"rev-vdW-DF2_zero_point_change_to_the_top_eV": 0.0, "rev-vdW-DF2_prefactor_over_the_top_at_300_°C_per_s": "8.5e+12", "log10_rate_constant_per_s": {"rev-vdW-DF2": [-1.3, 1.2, 3.0], "r²SCAN+rVV10": [-2.2, 0.4, 2.3], "optB88-vdW": [-1.2, 1.3, 3.1], "RPBE": [-0.5, 1.9, 3.5], "range": [1.7, 1.5, 1.2], "range_without_RPBE": [1.0, 0.9, 0.8]}}, "backward": {"rev-vdW-DF2_zero_point_change_to_the_top_eV": -0.02, "rev-vdW-DF2_prefactor_over_the_top_at_300_°C_per_s": "6.4e+12", "log10_rate_constant_per_s": {"rev-vdW-DF2": [9.4, 10.0, 10.5], "r²SCAN+rVV10": [9.0, 9.7, 10.2], "optB88-vdW": [10.5, 10.9, 11.2], "RPBE": [11.5, 11.8, 12.0], "range": [2.5, 2.1, 1.8], "range_without_RPBE": [1.5, 1.2, 1.0]}}}, "in_rev-vdW-DF2": {"apart": {"Ti(CH3NCH2)(N(CH3)2)*": "Ti to 2 Si and 2 Ti; N to 1 Ti (×2)", "Ti(N(CH3)2)*": "Ti to 3 Si and 2 Ti; N to 1 Ti", "CH3NCH2*": "C to 2 Ti; H to 1 Ti; N to 1 Si and 1 Ti"}, "along_the_path": {"before": {"eV_against_the_top_on_the_structures_mesh": -0.59, "parting_Ti1–N5_Å": 2.1, "bonded": "Ti to 1 Si and 3 Ti; C to 1 Si and 1 Ti; N to 1 Ti (×2)"}, "top": {"eV_against_the_top_on_the_structures_mesh": 0.0, "parting_Ti1–N5_Å": 3.58, "bonded": "Ti to 3 Si and 2 Ti; C to 1 Si and 1 Ti; N to 1 Ti (×2)"}, "after": {"eV_against_the_top_on_the_structures_mesh": -0.01, "parting_Ti1–N5_Å": 4.09, "bonded": "Ti to 3 Si and 2 Ti; C to 1 Si and 1 Ti; N to 1 Ti (×2)"}}, "at_the_top": {"bonds_to_the_slab_Å": {"Ti1–Ti(s)": [2.39, 2.91], "Ti1–Si(s)": [2.58, 3.03, 3.05], "C2–Si(s)": [2.02], "C2–Ti(s)": [2.54], "N5–Ti(s)": [1.9], "N14–Ti(s)": [2.17]}, "own_bonds_Å": {"C2–N5": 1.45, "N5–C6": 1.44, "Ti1–N14": 2.08, "C10–N14": 1.47, "N14–C15": 1.48}, "bader_charge_e": -0.6, "bader_charges_e": {"Ti1": 1.04, "C2": -0.24, "N5": -1.13, "C6": 0.36, "C10": 0.28, "N14": -1.17, "C15": 0.28}, "work_function_eV": {"clean": 4.59, "with_it": 3.38}, "d_band_centre_of_the_bonded_atoms_when_clean_eV": 1.03, "moment_of_the_cell_μB": 0.71, "largest_move_of_a_slab_atom_Å": 0.31, "wavenumbers_cm-1": "39 57 87 96 117 121 147 165 180 206 216 226 235 251 265 276 387 397 490 584 718 886 903 1011 1056 1069 1073 1085 1107 1141 1160 1190 1192 1374 1381 1399 1402 1413 1421 1425 1433 1435 1441 2819 2838 2848 2857 2865 2881 2895 2911 2978 2988 3009", "structure_Å": "Ti1 0.00 0.00 1.36; C2 -2.99 -3.20 1.83; H3 -3.38 -4.09 2.37; H4 -3.38 -2.28 2.32; N5 -1.54 -3.20 1.78; C6 -0.87 -3.38 3.03; H7 -1.12 -4.36 3.49; H8 -1.15 -2.59 3.77; H9 0.22 -3.35 2.87; C10 2.08 1.71 2.57; H11 1.57 2.50 1.98; H12 1.64 1.68 3.59; H13 3.14 2.00 2.66; N14 1.97 0.40 1.90; C15 2.60 -0.60 2.77; H16 2.10 -0.64 3.76; H17 3.66 -0.34 2.95; H18 2.56 -1.60 2.32; Si(s) 0.84 2.02 -0.73; Ti(s) -0.68 -0.05 -0.94; Ti(s) 2.46 0.15 -0.20; Si(s) -1.37 2.43 0.13; Si(s) 0.89 -1.98 -0.05; Ti(s) -1.35 -3.18 -0.12; Si(s) -4.02 -3.29 0.09"}}, "doubts": ["Some of these results are doubtful; see the notes after them."], "notes_on_the_results": {"doubts": ["On a rigid slab the saddle has no imaginary mode, so its lowest one is left out of the rates."]}, "run_times": ["a search for a fragment's poses with the learned potential PET-MAD (82 atoms): 733 s on 16 vCPUs (AMD EPYC).", "a search for a step's saddles with the learned potential PET-MAD (82 atoms): 1,649 s on 16 vCPUs (Intel Xeon).", "rev-vdW-DF2 search for a saddle and its ends in our DFT code, with the learned potential PET-MAD choosing the steps (82 atoms): 1,336 s on 16 vCPUs (Intel Xeon).", "rev-vdW-DF2 relaxation of a slab in our DFT code (64 atoms): 52 s on 16 vCPUs (Intel Xeon).", "rev-vdW-DF2 single point on a slab in our DFT code, with a search for lower electronic states, 3 runs (64 to 82 atoms): 60 to 227 s each on 16 vCPUs (AMD EPYC, Intel Xeon).", "r²SCAN+rVV10 single point on a slab in our DFT code, with a search for lower electronic states, 2 runs (64 to 82 atoms): 346 to 620 s each on 16 vCPUs (Intel Xeon).", "optB88-vdW single point on a slab in our DFT code, with a search for lower electronic states, 2 runs (64 to 82 atoms): 72 to 338 s each on 16 vCPUs (AMD EPYC, Intel Xeon).", "RPBE single point on a slab in our DFT code, with a search for lower electronic states, 2 runs (64 to 82 atoms): 32 to 424 s each on 16 vCPUs (Intel Xeon).", "searches for saddles and their ends with a learned potential, and not DFT (82 atoms): 35 s on one shared H100.", "rev-vdW-DF2 force constants of an adsorbate by finite differences in our DFT code, 3 runs (82 atoms): 491 to 1,730 s each on 16 vCPUs (AMD EPYC, Intel Xeon)."]}